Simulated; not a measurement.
{"film": "amorphous SnO₂", "atoms_in_a_cell": {"Sn": 52, "O": 104}, "method": "Plane-wave PAW calculations in our DFT code, on periodic amorphous cells of 52 to 72 metal atoms, which a learned potential quenched and r²SCAN relaxed. The other methods are single points there, and the nuclei are at rest. DD-PBE0 has 1/ε∞ of exact exchange, and HISS is a double range-separated hybrid. DD-RSH-CAM has Thomas and Fermi's range here, counting any filled outer d shells, which isn't fitted to ε(q) as the published method's is. In the gaps that share is 0.259 and that range 1.27 Å⁻¹, while for ε∞ DD-PBE0's share is 1.11 over r²SCAN's ε∞ of the cell. The structures are from the one k-point (¼, ¼, ¼), and the levels and masses from a 2×2×2 mesh that includes Γ. Permittivities are by perturbation theory, with the field on a shifted 2×2×2 mesh in r²SCAN, and at that one k-point in DD-PBE0, which lowered a hybrid's ε∞ by 1% in a cell of InGaZnO₄. The middle of the smooth cutoff is at 540 eV, or 510 in the hybrids and 570 in TASK, and the ageing's trials were at 330.", "film's_making": "The film is modelled by 6 cubic and periodic cells of 156 atoms, with no surface and no hydrogen of their own. They're fully oxidised (Sn at +4), so no cation dopes them, and they have no carriers. A learned potential cooled each from a melt, at 30 K/ps from 1,900 to 700 K, at no pressure. r²SCAN relaxed the cells to zero pressure, though a cube keeps a shear stress, mostly of 1 to 2 GPa, and aged them: it put a vacancy (neutral, and +2) or a proton at each O, or a hydride beside each metal atom, relaxed, undid that and relaxed again, and kept forms that were over 0.04 eV lower with no O–O or metal–metal bond. A wider search can still find lower ones. A sputtered or ALD film isn't made so, and its structure may differ.", "definitions": "The gap is from the highest filled level to the lowest empty one. The former is a localised tail state, so it isn't a Tauc gap. An edge's zero is the electrostatic potential within 0.5 Å of the O nuclei, less the free atom's, as a mean. It depends on the PAW datasets, so only changes between films in one method mean anything. Those aren't band offsets, since the zero moves with O's neighbours, as a core level does. The mass is the mean of three at the conduction band's minimum, with no carriers. The ions' part is harmonic and at fixed strain, and one soft mode can raise it greatly, so a film's is its cells' median. A metal atom is bonded to each O within 2.6 Å for Sn. The number of atoms that a state is spread over is the inverse of the sum of their shares' squares. Bragg strength is the mean of the three largest |⟨exp(ik·r)⟩|², and crystal-like atoms are counted by Steinhardt's q₆, each for the more ordered of the cations and the anions. A cell that passed 0.35 or 25% was dropped.", "known_errors": "The following tests are of the same methods in amorphous In–Ga–Zn oxides, and not in this film. In one cell of InGaZnO₄, Γ alone gave gaps within 0.05 eV (1.1%) of this mesh's in r²SCAN, TASK, HSE06, PBE0, DD-RSH-CAM and G₀W₀, and finer meshes raised r²SCAN's ε∞ by 0.4%. G₀W₀'s gap there, at Γ, was 21% wider from HSE06 than from r²SCAN. Before any ageing, eight cells of InGaZnO₄ that were three times as large had mean gaps at Γ 11 ± 4% narrower in r²SCAN and 7 ± 2% in HSE06 than eight of 168 atoms (with standard errors). So the gap isn't converged in size, probably since a larger cell holds a deeper tail state. In r²SCAN those cells were 1.3 ± 0.8% denser, and their mean bonds 0.1 to 0.2% longer. For ten cells drawn at random across the films, r²SCAN in VASP (at 600 eV, with its own PAW datasets) gave gaps at Γ 1.2 to 2.7% narrower than our DFT code's, and pressures of 0.8 to 1.1 GPa, which our DFT code's stiffnesses turn into 0.8 to 1.2% more volume. With harder datasets, at 750 eV and Γ alone, one of them had −0.6 GPa.", "lab_check": "Measured amorphous oxides with Sn, Si or Mg were compared with the nearest of our films, or with a mean of two. Films with W, Al, Hf or any other added cation weren't checked, nor were any masses, edges or permittivities. Four densities, of In–Si and In–Sn oxides, were 7.2% off in r²SCAN (root mean square), and their changes by 60% of the measured ones, which misses our bars of 5 and 50%. In–Si's three were 5 to 9% too high and In–Sn's 4% too low, but they were measured in different ways. With no bar set, ours were 16 and 21% denser than an ALD Sn–Zn oxide and SnO₂ from solution. The peaks of nine In–O, Sn–O and Zn–O bond lengths were 0.8% off (root mean square), within our bar of 2%. Against six measured gaps of oxides with Sn or Mg, HSE06's were 17 to 45% too narrow (31% on average), which misses our bar of 15%, r²SCAN's 63% and TASK's 36%, while DD-RSH-CAM's were on average 18% too wide. HISS's and DD-PBE0's were 12 and 15% off, either way (root mean squares). No method gave the changes from film to film better than guessing none, though the papers' ways of reading a gap differ by about as much as their films do. A measured gap is an extrapolated onset, which leaves out the tail states that set these.", "cell": 6, "structure_in_r²SCAN": {"cube's_side_Å": 12.7492, "positions_Å": ["Sn 3.334 4.083 8.468", "Sn 12.427 7.771 7.031", "Sn 9.728 3.010 7.965", "Sn 5.816 6.074 1.973", "Sn 1.416 6.218 4.776", "Sn 12.441 3.525 3.100", "Sn 10.050 4.896 11.123", "Sn 1.472 0.060 3.907", "Sn 7.123 5.069 9.531", "Sn 9.374 4.294 5.066", "Sn 10.183 2.067 0.571", "Sn 5.923 11.935 12.120", "Sn 2.921 9.004 6.408", "Sn 0.213 4.271 12.400", "Sn 1.116 1.333 0.443", "Sn 2.973 9.425 12.354", "Sn 11.085 12.482 8.736", "Sn 12.315 4.668 8.116", "Sn 6.258 8.658 4.818", "Sn 1.918 6.204 1.519", "Sn 12.262 10.047 0.781", "Sn 4.449 5.643 5.322", "Sn 9.227 4.901 2.019", "Sn 4.918 1.762 10.123", "Sn 6.463 3.119 3.999", "Sn 6.155 12.455 7.326", "Sn 1.186 1.839 9.769", "Sn 3.414 1.486 6.072", "Sn 5.853 8.166 11.235", "Sn 9.523 6.797 8.064", "Sn 4.835 11.458 4.473", "Sn 12.429 9.648 4.528", "Sn 0.102 7.282 11.829", "Sn 9.260 9.627 2.933", "Sn 0.805 11.660 10.645", "Sn 10.869 12.556 2.713", "Sn 2.192 9.509 2.746", "Sn 6.092 7.802 7.940", "Sn 7.171 2.720 12.254", "Sn 5.823 9.350 1.621", "Sn 0.949 11.622 7.355", "Sn 7.321 0.078 2.222", "Sn 4.064 4.004 0.346", "Sn 9.117 9.528 6.274", "Sn 8.810 7.718 0.510", "Sn 8.443 0.069 5.263", "Sn 6.274 2.998 7.181", "Sn 8.422 0.309 10.228", "Sn 2.671 7.675 9.363", "Sn 3.895 1.371 2.366", "Sn 11.563 1.747 5.673", "Sn 8.175 10.028 9.855", "O 4.779 4.637 7.025", "O 11.939 0.091 6.939", "O 5.634 7.753 3.067", "O 4.137 8.264 8.040", "O 7.828 6.344 1.761", "O 2.993 11.382 3.538", "O 2.611 10.634 7.433", "O 6.907 1.569 10.460", "O 3.159 2.259 0.746", "O 5.118 10.005 12.132", "O 12.568 11.694 3.705", "O 7.983 8.496 11.511", "O 2.171 10.224 10.751", "O 9.136 8.914 8.496", "O 3.042 7.161 5.602", "O 5.178 2.921 11.766", "O 3.118 2.573 9.879", "O 6.697 11.636 5.551", "O 10.155 8.185 1.884", "O 2.000 0.411 1.975", "O 9.605 1.149 8.772", "O 7.437 1.230 3.895", "O 5.169 2.430 5.515", "O 0.438 5.713 6.630", "O 9.904 5.691 3.750", "O 10.756 3.491 2.038", "O 4.389 12.490 6.185", "O 9.031 6.149 9.904", "O 5.454 3.712 9.161", "O 8.241 8.782 4.510", "O 12.071 5.568 11.032", "O 8.557 11.583 3.390", "O 2.259 4.883 12.588", "O 5.816 7.612 0.425", "O 8.545 3.320 0.809", "O 11.799 2.794 7.420", "O 10.727 4.013 9.383", "O 5.266 2.784 2.421", "O 9.240 11.485 6.608", "O 9.752 5.932 0.111", "O 1.041 3.788 9.092", "O 5.715 5.082 3.817", "O 12.240 11.410 12.111", "O 6.382 11.322 1.186", "O 1.669 0.189 5.917", "O 12.195 0.751 10.059", "O 1.602 10.365 0.910", "O 9.578 2.346 6.062", "O 3.811 9.314 1.529", "O 7.512 6.353 7.862", "O 7.850 3.517 8.399", "O 9.286 0.685 1.747", "O 5.252 0.065 2.998", "O 11.404 3.625 4.805", "O 6.366 9.167 9.515", "O 10.350 0.539 4.500", "O 3.810 5.520 1.757", "O 8.283 3.703 3.383", "O 7.829 9.212 1.522", "O 10.649 10.829 1.777", "O 4.567 9.669 5.456", "O 0.891 7.760 10.143", "O 5.142 1.344 8.109", "O 2.943 1.521 4.118", "O 9.888 4.966 6.973", "O 1.733 9.597 4.751", "O 0.113 1.684 4.034", "O 12.497 11.013 8.968", "O 9.072 1.458 11.746", "O 7.194 11.796 8.875", "O 5.907 6.602 9.914", "O 9.712 11.480 9.822", "O 6.018 10.201 3.456", "O 1.548 8.099 7.667", "O 0.105 9.234 2.591", "O 2.795 4.747 4.757", "O 10.300 7.881 6.524", "O 0.641 3.134 1.369", "O 8.011 4.186 11.100", "O 3.007 5.761 9.296", "O 0.725 5.218 3.145", "O 5.733 7.074 5.958", "O 5.955 4.683 0.529", "O 7.083 9.127 6.740", "O 1.798 0.355 11.607", "O 1.810 7.785 0.166", "O 2.527 2.758 7.198", "O 11.554 8.627 12.335", "O 4.612 12.724 10.949", "O 0.812 2.605 11.600", "O 12.677 7.628 5.029", "O 3.816 8.053 11.020", "O 7.692 11.438 11.342", "O 11.851 0.918 1.222", "O 6.613 0.964 0.482", "O 7.345 3.914 5.716", "O 12.464 9.906 6.556", "O 11.055 3.461 12.149", "O 1.715 0.091 8.887", "O 0.038 5.985 0.727", "O 11.558 6.620 8.478", "O 10.467 9.912 4.556", "O 2.150 7.444 3.054", "O 7.407 1.156 6.766"], "greatest_shear_stress_from_being_held_cubic_GPa": 1.1}, "network_in_r²SCAN": {"percent_of_atoms_by_their_number_of_bonds": {"Sn": {"5": 25, "6": 69, "7": 6}, "O": {"2": 12, "3": 85, "4": 3}}, "bonds'_quartiles_Å": {"Sn–O": [2.019, 2.067, 2.118]}, "percent_of_linked_polyhedra_that_share": {"a corner": 67, "an edge": 32, "a face": 1}, "radius_of_a_cell's_widest_void_to_the_nuclei_Å": 2.6, "Bragg_strength": 0.19, "percent_of_crystal-like_atoms": 0, "mean_Bader_charges_e": {"Sn": 2.56, "O": -1.28}}, "edge_states_in_HSE06": {"highest_filled": {"atoms_that_it_is_spread_over": 3, "percent_on": {"Sn": 3, "O": 97}}, "lowest_empty": {"atoms_that_it_is_spread_over": 136, "percent_on": {"Sn": 43, "O": 57}}}, "warnings_on_these_values": ["permittivities: soft_polar_mode", "DD-PBE0's ε∞: coarse_field_mesh"], "values": {"gap, in eV": {"r²SCAN": 1.06, "TASK": 1.85, "HSE06": 2.06, "HISS": 2.99, "DD-PBE0": 2.85, "DD-RSH-CAM": 3.57}, "valence edge against a reference at the O atoms, in eV": {"r²SCAN": -10.07, "TASK": -10.56, "HSE06": -10.82, "HISS": -11.84, "DD-PBE0": -11.3, "DD-RSH-CAM": -12.01}, "conduction edge against a reference at the O atoms, in eV": {"r²SCAN": -9.0, "TASK": -8.7, "HSE06": -8.76, "HISS": -8.85, "DD-PBE0": -8.45, "DD-RSH-CAM": -8.45}, "electron's effective mass, in m₀": {"r²SCAN": 0.242, "TASK": 0.287, "HSE06": 0.253}, "optical permittivity ε∞": {"r²SCAN": 4.18, "DD-PBE0": 3.78}, "ions' part of the static permittivity": {"r²SCAN": 9.0}, "density, in g/cm³": {"r²SCAN": 6.28}, "mean Sn–O bond, in Å": {"r²SCAN": 2.083}, "mean number of bonds of Sn": {"r²SCAN": 5.81}, "mean number of bonds of O": {"r²SCAN": 2.9}}, "ageing_in_r²SCAN": {"trials": 1422, "distinct_lower_forms_found,_summed_over_their_rounds": 14, "lower_forms_taken": 4, "each_cell's_fall_in_energy_eV": [1.46], "like_trials_afterwards_at_random_sites": 24, "falls_of_over_0.04_eV_in_those": []}, "note_on_the_runs": "A run of the ageing, or of its test, holds up to about 50 relaxations, of which only the longest gives the steps and atoms below. A figure in a warning there is one run's.", "run_times": ["anneals by molecular dynamics, and relaxations with a learned potential, and not DFT, 3 runs (156 atoms): 68 to 563 s each on one shared H100.", "r²SCAN relaxation of the atoms and the volume, in our DFT code, 5 runs (156 atoms): 57 to 99 s each on 16 vCPUs (AMD EPYC, Intel Xeon).", "rough r²SCAN relaxations that age the cell, in our DFT code, 476 runs (155 to 157 atoms): 120 to 1,951 s each on 8 vCPUs (AMD EPYC, Intel Xeon).", "r²SCAN relaxations of the ageing's lower forms, in our DFT code, 4 runs (156 atoms): 73 to 239 s each on 16 vCPUs (AMD EPYC, Intel Xeon).", "permittivities by perturbation theory, in r²SCAN and then DD-PBE0, in our DFT code (156 atoms): 85 s on one H100.", "single points in r²SCAN, TASK, HSE06, HISS, DD-PBE0, DD-RSH-CAM, with the search for lower states, in our DFT code (156 atoms): 179 s on one H100.", "effective masses by perturbation theory, in r²SCAN, TASK and HSE06, in our DFT code (156 atoms): 21 s on one H100.", "r²SCAN relaxations that test the cell's ageing, in our DFT code (155 atoms): 1,996 s on 16 vCPUs (AMD EPYC)."]}